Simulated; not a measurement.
{"formula": "Pd2Pt4Au", "space_group": "C2/m", "property": "relaxed structure and formation energy", "method": {"name": "r²SCAN", "program": "our DFT code", "known_error": "On alloys and other crystals with few anions or none in our tests, it missed measured formation enthalpies by 0.05 eV per atom and volumes by 1.5% on average. Its competing phases and elements may have used any of our builds. Put on one zero, their energies agreed within 0.13 meV per atom in nine of ten, but about one magnetic run in fifty ended in another state."}, "notes": ["A learned potential took the relaxation's first steps, and DFT finished it. No distortion of lower symmetry was looked for, except any that an order of spins or orbitals brings, so the crystal may be unstable against one.", "The values with spin–orbit coupling rest on a further run, with no atom moved. All the others leave it out. In our tests on six compounds, our DFT code and VASP differed by 0.01 eV per atom on average in the coupling's effect on the formation energy.", "The hull is built from a list of measured and predicted phases of these elements, in the same method. Most of those were relaxed by a learned potential and then loosely by DFT, which in a few left the potential's cell as it was.", "In our tests the cohesive energies of 22 transition metals missed by 0.4 eV per atom on average, and a compound carries its elements' errors in proportion.", "The states at the Fermi level are averaged over about 0.1 eV.", "A label such as Pt1 counts that element's sites, in the structure's order.", "The formation energy is relative to fcc Pd (ferromagnetic in r²SCAN, unlike the real metal; the moments lower that metal by about 10 meV per Pd atom), fcc Pt and fcc Au.", "Our list of phases has no other structure of this formula, so none was compared."], "caution": "Some of these results are doubtful; see the notes after them.", "values": {"formation_energy_eV_per_atom": -0.009, "energy_above_hull_meV_per_atom": 40, "cohesive_energy_eV_per_atom": 4.92, "band_gap_eV": 0.0, "states_at_fermi_level_per_eV_per_atom": 1.53, "unenhanced_sommerfeld_coefficient_mJ_per_K2_per_mol_of_atoms": 3.61, "density_g_per_cm3": 18.27, "volume_Å3_per_atom": 15.45, "magnetic_order": "none", "formation_energy_with_spin_orbit_eV_per_atom": -0.021, "band_gap_with_spin_orbit_eV": 0.0, "states_at_fermi_level_with_spin_orbit_per_eV_per_atom": 1.37, "dimensions_of_bonding": 3, "is_polar": false, "nearest_neighbours_Å": {"Pt–Pt": 2.75, "Pd–Pt": 2.78, "Pd–Au": 2.79}, "neighbours": {"Pd": "7 Pt at 2.78 to 2.83 Å, 3 Au at 2.79 Å and 2 Pd at 2.81 Å [cuboctahedron]", "Pt1": "8 Pt at 2.76 to 2.80 Å, 3 Pd (1 at 2.78 and 2 at 2.81 Å) and 1 Au at 2.83 Å [cuboctahedron]", "Pt2": "6 Pt at 2.75 to 2.79 Å, 4 Pd (3 at 2.80 and 1 at 2.83 Å) and 2 Au at 2.82 Å [cuboctahedron]", "Au": "6 Pd at 2.79 Å and 6 Pt (4 at 2.82 and 2 at 2.83 Å) [cuboctahedron]"}, "shortest_distances_of_other_pairs_Å": {"Au–Au": 3.95}, "lowest_mixture_of_other_formulas": [{"formula": "PdPt3", "space_group": "Cmmm", "share_of_atoms": 0.571, "formation_energy_eV_per_atom": -0.03, "structure_is_from": "Alexandria"}, {"formula": "PdAu", "space_group": "I4_1/amd", "share_of_atoms": 0.286, "formation_energy_eV_per_atom": -0.111, "structure_is_from": "our own calculations"}, {"formula": "Pt", "share_of_atoms": 0.143}], "energy_above_that_mixture_meV_per_atom": 40}, "structure": {"cell": {"a": 8.802, "b": 3.949, "c": 6.289, "beta": 98.33}, "sites": [["Pd", "4i", 0.2858, 0, 0.8568], ["Pt", "4i", 0.1445, 0, 0.4322], ["Pt", "4i", 0.4292, 0, 0.2901], ["Au", "2a", 0, 0, 0]], "relaxed_in": "r²SCAN", "before_relaxation": {"source": "a calculated one from the Alexandria database", "space_group": "C2/m", "cell": {"a": 8.89, "b": 3.98, "c": 6.339, "beta": 98.19}, "sites": [["Pd", "4i", 0.2859, 0, 0.8562], ["Pt", "4i", 0.1439, 0, 0.432], ["Pt", "4i", 0.4283, 0, 0.2905], ["Au", "2a", 0, 0, 0]]}}, "notes_on_the_results": {"notes": ["No lower state came from starting with parallel or opposed spins. The first, coarse run had moments, which died in the relaxation.", "Spin–orbit coupling's change in the states at the Fermi level is so large that it may come from a sharp peak in the density of states, and is then unreliable."]}, "run_times": {"relaxation_and_ground_state": ["The learned potential PET-MAD, first guess at the structure, which DFT may not use (7 atoms): 12 s on 4 vCPUs (AMD EPYC).", "Our DFT code, r²SCAN single point, 15 runs (7 atoms): from 10 s (320 k-points, light settings) to 30 s (320 k-points, spin-polarised, light settings) on 4 vCPUs (AMD EPYC), summing to 5.7 min.", "Our DFT code, r²SCAN single point, 2 runs (14 atoms, 160 k-points, spin-polarised, light settings): 11 to 16 s each on 16 vCPUs (AMD EPYC).", "Our DFT code, r²SCAN relaxation, 3 runs (7 atoms): from 15 s (810 k-points, 4 steps) to 22 s (360 k-points, spin-polarised, 6 steps) on 16 vCPUs (AMD EPYC), summing to 58 s.", "Our DFT code, r²SCAN single point with band energies (7 atoms, 400 k-points, bands at 543 k-points): 12 s on 16 vCPUs (AMD EPYC).", "Our DFT code, r²SCAN single point with density of states (7 atoms, 240 k-points, 1,920-point k-mesh for the density of states): 8 s on 16 vCPUs (AMD EPYC).", "Our DFT code, r²SCAN+SOC single point with density of states (7 atoms, 240 k-points, 1,920-point k-mesh for the density of states): 42 s on 16 vCPUs (AMD EPYC).", "Together these used 63 vCPU-minutes."]}}